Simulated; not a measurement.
{"formula": "CsInNpCl6", "space_group": "P312", "property": "relaxed structure and formation energy", "method": {"name": "r²SCAN+rVV10", "program": "dft", "known_error": "On compounds of Pa to Cm in our tests, with or without rVV10, it missed over 50 measured formation enthalpies by 0.07 to 0.08 eV per atom and 147 volumes by 2.2% on average."}, "notes": ["A learned potential took the relaxation's first steps, and DFT finished it. No distortion of lower symmetry was looked for, except any that an order of spins or orbitals brings, so the crystal may be unstable against one.", "The values with spin–orbit coupling rest on a further run, with no atom moved and the spins started along c. All the others leave it out. With Pa to Cm we haven't tested the coupling's effect on the formation energy against measurement, and it can differ much between functionals and between programs.", "The hull is built from a list of measured and predicted phases of these elements, in the same method. Most of those were relaxed by a learned potential and then loosely by DFT, which in a few left the potential's cell as it was.", "In our tests the cohesive energies of Th to Cm missed by up to 1 eV per atom.", "The formation energy is relative to bcc Cs, fcc In, α-Np and Cl₂ molecules.", "Our list of phases has no other structure of this formula, so none was compared.", "A partly filled 5f shell has several states in r²SCAN, and a calculation can end in one that is up to 0.1 eV per atom above the lowest, with another gap and another ranking of the magnetic orders.", "The moments on neptunium are the spins alone, without the orbital moment, which opposes the spin and is usually as large or larger. The real moments on neptunium, and their order, may be quite different, or they may vanish.", "Neptunium has no stable isotope, so this crystal is radioactive.", "r²SCAN+rVV10 can choose the wrong magnetic order, or give one to a crystal that really has none."], "caution": "Some of these results are doubtful; see the notes after them.", "values": {"formation_energy_eV_per_atom": -1.981, "energy_above_hull_meV_per_atom": 151, "cohesive_energy_eV_per_atom": 3.78, "band_gap_eV": 1.32, "gap_is_direct": false, "least_direct_gap_eV": 1.34, "density_g_per_cm3": 3.43, "volume_Å3_per_atom": 37.53, "magnetic_order": "ferromagnetic", "kind_of_order_is_decided_in_this_method": false, "net_moment_μB_per_formula_unit": 3.0, "formation_energy_with_spin_orbit_eV_per_atom": -1.976, "band_gap_with_spin_orbit_eV": 1.23, "dimensions_of_bonding": 3, "is_polar": false, "nearest_neighbours_Å": {"Np–Cl": 2.61, "In–Cl": 3.11, "Cs–Cl": 3.43}, "neighbours": {"Cs": "6 Cl at 3.43 Å [CsCl₆ octahedron, angles 76 to 96°]", "In": "6 Cl at 3.11 Å", "Np": "6 Cl at 2.61 Å [NpCl₆ octahedron, angles 85 to 93°]", "Cl": "1 Np at 2.61 Å, 1 In at 3.11 Å and 1 Cs at 3.43 Å"}, "lowest_mixture_of_other_formulas": [{"formula": "Cs3In2Cl9", "space_group": "R-3c", "share_of_atoms": 0.518, "formation_energy_eV_per_atom": -1.942, "structure_is_from": "the Materials Project"}, {"formula": "NpCl3", "space_group": "P6_3/m", "share_of_atoms": 0.444, "formation_energy_eV_per_atom": -2.533, "structure_is_from": "the Materials Project"}, {"formula": "In", "share_of_atoms": 0.037}], "energy_above_that_mixture_meV_per_atom": 151}, "structure": {"cell": {"a": 7.78, "c": 6.444}, "sites": [["Cs", "1a", 0, 0, 0], ["In", "1d", "1/3", "2/3", 0.5], ["Np", "1f", "2/3", "1/3", 0.5], ["Cl", "6l", 0.4005, 0.0468, 0.7299]], "relaxed_in": "r²SCAN+rVV10", "before_relaxation": {"source": "a calculated one from the Alexandria database", "space_group": "P312", "cell": {"a": 7.824, "c": 7.036}, "sites": [["Cs", "1a", 0, 0, 0], ["In", "1d", "1/3", "2/3", 0.5], ["Np", "1f", "2/3", "1/3", 0.5], ["Cl", "6l", 0.3982, 0.05, 0.712]]}}, "notes_on_the_results": {"notes": ["The lowest orders that were compared lie within 1 meV per magnetic atom of each other, so in this method the crystal would order only below about 10 K, if at all, unless other pairs of spins couple more strongly.", "Through its 6 Cl, In shares edges with 3 Np. Through its 6 Cl, Np shares edges with 3 In. That count leaves out Cs.", "The magnetic order is undecided, since the lowest states are too close to rank with confidence.", "The gap depends on the order: in r²SCAN+rVV10 and on the same k-points, another state, with opposed spins and no net moment, has a gap that is 0.07 eV wider.", "The band gap is indirect, from A to a point near k = (0.33, 0.33, 0.06). Both edges of the gap belong to the majority spin. The least direct gap within one spin lies at A. r²SCAN puts the filled 5f levels of neptunium too high and the empty ones too low, so the real gap may be much wider than r²SCAN's, as it was by 1.5 to 2 eV in our tests of three dioxides. Here k is in the reciprocal axes of the conventional cell."]}, "run_times": {"relaxation_and_ground_state": ["The learned potential PET-OMat, first guess at the structure, which DFT may not use (9 atoms): 8 s on 4 vCPUs (AMD EPYC).", "r²SCAN+rVV10 single point, 8 runs: from 13 s (9 atoms, 3×3×3 k-mesh, light settings) to 63 s (18 atoms, 12 k-points, spin-polarised, light settings) on 4 vCPUs (AMD EPYC), summing to 4.9 min.", "r²SCAN+rVV10 single point, 3 runs (18 atoms, 32 k-points, spin-polarised, light settings): 21 to 28 s each on 16 vCPUs (AMD EPYC), summing to 71 s.", "r²SCAN+rVV10 relaxation, 6 runs (spin-polarised): from 36 s (9 atoms, 36 k-points, 2 steps) to 3.5 min (18 atoms, 18 k-points, 12 steps) on 16 vCPUs, summing to 10 min.", "r²SCAN+rVV10 single point with band energies, 2 runs (9 atoms, 150 k-points, spin-polarised): 27 s (bands at 10 k-points) and 46 s (bands at 47 k-points) on 16 vCPUs (AMD EPYC).", "r²SCAN+rVV10 single point with band energies (9 atoms, 3×3×3 k-mesh, bands at 16 k-points, spin-polarised): 66 s on 4 vCPUs (AMD EPYC).", "r²SCAN+rVV10+SOC single point with band energies (9 atoms, 3×3×3 k-mesh, bands at 16 k-points): 73 s on 16 vCPUs (AMD EPYC).", "Together these used 4.1 vCPU-hours."]}}